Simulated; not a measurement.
{"formula": "Cs2MgU2Se6", "space_group": "C2/m", "property": "relaxed structure and formation energy", "method": {"name": "r²SCAN+rVV10", "program": "dft", "known_error": "On compounds of Pa to Cm in our tests, with or without rVV10, it missed over 50 measured formation enthalpies by 0.07 to 0.08 eV per atom and 147 volumes by 2.2% on average. Its competing phases and elements may have used any of our builds. Put on one zero, their energies agreed within 0.13 meV per atom in nine of ten, but about one magnetic run in fifty ended in another state."}, "notes": ["A learned potential took the relaxation's first steps, and DFT finished it. No distortion of lower symmetry was looked for, except any that an order of spins or orbitals brings, so the crystal may be unstable against one.", "The values with spin–orbit coupling rest on a further run, with no atom moved and the spins started along c. All the others leave it out. With Pa to Cm we haven't tested the coupling's effect on the formation energy against measurement, and it can differ much between functionals and between programs.", "The hull is built from a list of measured and predicted phases of these elements, in the same method. Most of those were relaxed by a learned potential and then loosely by DFT, which in a few left the potential's cell as it was.", "In our tests the cohesive energies of Th to Cm missed by up to 1 eV per atom.", "A label such as Se1 counts that element's sites, in the structure's order.", "The formation energy is relative to bcc Cs, hcp Mg, α-U and trigonal Se.", "Our list of phases has no other structure of this formula, so none was compared.", "A partly filled 5f shell has several states in r²SCAN, and a calculation can end in one that is up to 0.1 eV per atom above the lowest, with another gap and another ranking of the magnetic orders.", "The moments on uranium are the spins alone, without the orbital moment, which opposes the spin and is usually as large or larger. The real moments on uranium, and their order, may be quite different, or they may vanish.", "Uranium has no stable isotope, so this crystal is radioactive.", "Its two gaps alone don't show whether spin–orbit coupling has inverted the bands.", "r²SCAN+rVV10 can give a metal moments that are too large, or that the real one lacks, and can choose the wrong order."], "caution": "Some of these results are doubtful; see the notes after them.", "structure": {"cell": {"a": 7.128, "b": 12.305, "c": 8.808, "beta": 105.49}, "sites": [["Cs", "4g", 0, 0.1651, 0], ["Mg", "2c", 0, 0, 0.5], ["U", "4h", 0, 0.3335, 0.5], ["Se", "4i", 0.2712, 0, 0.3199], ["Se", "8j", 0.2266, 0.1661, 0.6825]], "relaxed_in": "r²SCAN+rVV10", "before_relaxation": {"source": "a calculated one from the Alexandria database", "space_group": "C2/m", "cell": {"a": 7.17, "b": 12.424, "c": 8.905, "beta": 105.32}, "sites": [["Cs", "4g", 0, 0.1651, 0], ["Mg", "2c", 0, 0, 0.5], ["U", "4h", 0, 0.3335, 0.5], ["Se", "4i", 0.2724, 0, 0.3217], ["Se", "8j", 0.2258, 0.1668, 0.6797]]}}, "values": {"formation_energy_eV_per_atom": -1.55, "energy_above_hull_meV_per_atom": 18, "cohesive_energy_eV_per_atom": 4.42, "band_gap_eV": 0.0, "states_at_fermi_level_per_eV_per_atom": 0.23, "unenhanced_sommerfeld_coefficient_mJ_per_K2_per_mol_of_atoms": 0.54, "density_g_per_cm3": 5.53, "volume_Å3_per_atom": 33.84, "magnetic_order": "ferromagnetic", "kind_of_order_is_decided_in_this_method": false, "net_moment_μB_per_formula_unit": 4.0, "formation_energy_with_spin_orbit_eV_per_atom": -1.556, "band_gap_with_spin_orbit_eV": 0.06, "dimensions_of_bonding": 3, "is_polar": false, "nearest_neighbours_Å": {"Mg–Se": 2.81, "U–Se": 2.83, "Cs–Se": 3.58}, "neighbours": {"Cs": "6 Se (2 at 3.58, 2 at 3.59 and 2 at 3.61 Å)", "Mg": "6 Se (2 at 2.81 and 4 at 2.83 Å) [MgSe₆ octahedron, angles 87 to 93°]", "U": "6 Se (2 at 2.83 and 4 at 2.84 Å) [USe₆ octahedron, angles 86 to 94°]", "Se1": "1 Mg at 2.81 Å, 2 U at 2.83 Å and 2 Cs at 3.59 Å", "Se2": "1 Mg at 2.83 Å, 2 U at 2.84 Å and 2 Cs at 3.58 and 3.61 Å"}, "lowest_mixture_of_other_formulas": [{"formula": "Cs2U2Se5", "space_group": "Cmce", "share_of_atoms": 0.818, "formation_energy_eV_per_atom": -1.59, "structure_is_from": "Alexandria"}, {"formula": "MgSe", "space_group": "Fm-3m", "share_of_atoms": 0.182, "formation_energy_eV_per_atom": -1.473, "structure_is_from": "the Materials Project"}], "energy_above_that_mixture_meV_per_atom": 18}, "notes_on_the_results": {"notes": ["The states at the Fermi level are averaged over about 0.1 eV. Its bands overlap so little that this average may be what gives it most of them, so they and the Sommerfeld coefficient are only rough.", "Through its 6 Se, Mg shares edges with 6 U. Through its 6 Se, U shares edges with 3 Mg and 3 U. That count leaves out Cs.", "The relaxed crystal is itself among the listed phases, one from Alexandria.", "The magnetic order is undecided, since the lowest states are too close to rank with confidence.", "Any gap is under 0.05 eV, as the valence and conduction bands touch or nearly do. r²SCAN puts the filled 5f levels of uranium too high and the empty ones too low, which can close a gap, and then makes its magnetic order unreliable."]}, "run_times": {"relaxation_and_ground_state": ["The learned potential PET-OMat, first guess at the structure, which DFT may not use (11 atoms): 11 s on 4 vCPUs (Intel Xeon).", "r²SCAN+rVV10 single point (11 atoms, 30 k-points, spin-polarised): 22 s on 4 vCPUs (AMD EPYC).", "r²SCAN+rVV10 single point, 23 runs: from 6 s (11 atoms, 100 k-points, light settings) to 2.0 min (22 atoms, 144 k-points, spin-polarised) on 16 vCPUs, summing to 11 min.", "r²SCAN+rVV10 relaxation, 3 runs (spin-polarised): from 1.8 min (11 atoms, 48 k-points, 6 steps) to 5.1 min (22 atoms, 30 k-points, 6 steps) on 16 vCPUs, summing to 9.3 min.", "r²SCAN+rVV10 single point with band energies, 3 runs (11 atoms, 288 k-points, spin-polarised): from 45 s (bands at 191 k-points) to 84 s (bands at 62 k-points) on 16 vCPUs, summing to 3.2 min.", "r²SCAN+rVV10 single point with density of states (11 atoms, 48 k-points, 384-point k-mesh for the density of states, spin-polarised): 35 s on 16 vCPUs (AMD EPYC).", "r²SCAN+rVV10+SOC single point with density of states (11 atoms, 48 k-points, 384-point k-mesh for the density of states): 7.7 min on 16 vCPUs (Intel Xeon).", "r²SCAN+rVV10+SOC single point with band energies, 2 runs (11 atoms, 48 k-points): 45 s (with a search for the band edges over many further k-points) and 69 s (bands at 16 k-points) on 16 vCPUs (Intel Xeon).", "Together these used 9.0 vCPU-hours."]}}